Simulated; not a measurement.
{"formula": "Cu2AuInS4", "space_group": "I-42m", "property": "electric field gradients and quadrupole couplings", "method": {"name": "r²SCAN", "program": "dft", "known_error": "These runs use's own PAW data, which differ from the ground state's."}, "notes": ["The gradients are for atoms at rest. Vzz is the tensor's principal value of largest size. A coupling is the size of eQVzz/h, for the isotope's tabulated quadrupole moment Q (Stone, IAEA, INDC(NDS)-0833, 2021).", "Spin–orbit coupling is left out, which can move the gradients at and beside Au and In. In our tests it moved some heavy elements' by next to nothing, and Bi's in Bi₂Se₃ by over half."], "caution": "Some of these results are doubtful; see the notes after them.", "values": {"sites": {"Cu": {"Vzz_1e21_V_per_m2": -0.8, "asymmetry": 0.0, "isotope": "63Cu", "quadrupole_coupling_size_MHz": 4.26, "highest_NQR_line_MHz": 2.13}, "Au": {"Vzz_1e21_V_per_m2": -2.54, "asymmetry": 0.0, "Vzz_axis": "along c", "isotope": "197Au", "quadrupole_coupling_size_MHz": 33.6, "highest_NQR_line_MHz": 16.8}, "In": {"Vzz_1e21_V_per_m2": -4.65, "asymmetry": 0.0, "isotope": "115In", "quadrupole_coupling_size_MHz": 86.9, "highest_NQR_line_MHz": 14.5}, "S": {"Vzz_1e21_V_per_m2": -4.29, "asymmetry": 0.38, "isotope": "33S", "quadrupole_coupling_size_MHz": 7.19, "highest_NQR_line_MHz": 3.68}}}, "structure": {"cell": {"a": 5.425, "c": 11.074}, "sites": [["Cu", "4d", 0, 0.5, 0.25], ["Au", "2a", 0, 0, 0], ["In", "2b", 0, 0, 0.5], ["S", "8i", 0.2464, 0.2464, 0.1402]], "relaxed_in": "r²SCAN", "starting_structure": "a calculated one from the Alexandria database"}, "ground_state": {"method": "r²SCAN", "program": "dft", "energy_above_hull_meV_per_atom": 94, "magnetic_order": "none"}, "notes_on_the_results": {"notes": ["By Löwdin's projections in the DFT code, Au's d orbitals hold 9.61 electrons, and dxy + dx²−y² − (dxz + dyz)/2 − dz² is +0.06, with z along the axis of Vzz. These counts move charge from anions to cations, so they compare only between sites with like neighbours, and to about 0.03 electron. A positive imbalance makes Vzz more positive, but uneven p orbitals, which aren't counted, often outweigh it.", "The gradient at Au is less sure than the known error says. Those of linear gold(I) were 11 to 38% too small, and those of square-planar gold(III) up to 1.9 mm/s off, most of all where the measured one is near zero.", "At Cu, In and S, a coarser mesh of k-points may change the gradient by up to a quarter, or by 0.04 × 10²¹ V/m² where it is small."]}, "run_times": {"this_property": ["r²SCAN single point with electric field gradients (8 atoms, 15×15×15 k-mesh): 3.0 min on 4 vCPUs (Intel Xeon).", "r²SCAN single point with electric field gradients on a coarser k-mesh as a check (8 atoms, 1,152 k-points): 42 s on 4 vCPUs (Intel Xeon).", "r²SCAN single point (8 atoms, 600 k-points): 17 s on 4 vCPUs (AMD EPYC).", "Together these used 16 vCPU-minutes."]}}